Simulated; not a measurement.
{"material": "amorphous SiO₂/largely crystalline HfO₂ with an oxide layer of 75% Nd and 25% Mo", "family": "dipole layers between amorphous silica and largely crystalline hafnia", "design": {"dopant": "Nd", "codopant": "Mo", "share": 25}, "added_cations_1e14_per_cm2": {"Mo": 1.81, "Nd": 5.44}, "method": "Learned potentials made this structure. NEP89 quenched the two films, and PET-MAD relaxed them, and then, with every mass set to 25 u, melted the middle of the stack at 5000 K, held it at 3200 K for 4.5 ps, cooled it to 1400 K in 9 ps and then to 100 K, and relaxed it. r²SCAN in our DFT code at 500 eV (PAW, Γ point, dipole correction) then relaxed it for up to 12 steps, towards 0.12 eV/Å. Atoms tagged 0 stayed where the potentials put them, and those tagged 2 moved as one body. The undoped stacks' and crystalline oxides' values were calculated beforehand in our DFT code, with the same PAW files. A threshold shift is the vacuum step of a blank, which is the same stack with a layer of HfO₂, less this stack's. The learned potential is poor for open 4f shells, so it melted La in place of Nd, and only the DFT relaxation tells the two apart. There Nd is trivalent, with its 4f electrons held in the core, so their levels are left out of the gap.", "check_against_measurements": "This method missed its check: for six elements, differences between mean shifts were 0.32 V off, where 0.25 was allowed and predicting no change gives 0.44. That supports a large change's direction, and not its size. The other quantities are unchecked. No measured shift was compared for Mo. No measured shift was compared for Nd.", "limits": "There is no silicon channel, gate metal or fixed charge, and the layer was put at the interface by hand. The potentials have no explicit long-range electrostatics. PET-MAD's energies favour large dipoles more than r²SCAN's do, so it probably exaggerates differences between layers. The slab's free faces can set its gap. The melt's height is fixed by an assumed volume for each oxide, which the added thickness mostly repeats.", "note": "This is one small glass. Its step scatters from glass to glass by 0.6 to 1.2 V, depending on the layer, so only the mean of many is a prediction. A state's shares are as our DFT code divides it among the atoms, and another division would give other shares.", "caution": "Some of these results are doubtful; see the notes after them.", "zero_of_the_shifts": "The blank only adds HfO₂ to HfO₂, which should shift nothing, yet its vacuum step lies 0.26 ± 0.05 V from that of the stack with no layer, for an unknown cause. So the zero of these shifts is unsure by about that much, and those from the blank were mostly more negative than the measured ones.", "threshold_shift_of_all_cells_V": {"mean": -0.444, "standard_error": 0.076, "cells": 126, "mean_from_the_stack_with_no_layer": -0.181}, "r2SCAN": {"vacuum_step_hafnia_less_silica_eV": -0.62, "slab_gap_eV": 2.511, "highest_filled_state_shares": {"Si": 0.0, "O": 0.95, "Hf": 0.05, "Nd": 0.0, "Mo": 0.0}, "lowest_empty_state_shares": {"Si": 0.01, "O": 0.39, "Hf": 0.0, "Nd": 0.03, "Mo": 0.57}, "threshold_shift_V": -1.221, "largest_force_left_eV_per_angstrom": 0.714, "dopants": {"Mo": {"effective_coordination_number": 3.79, "oxygen_bond_angstrom": 1.792, "share_of_its_oxygens_on_Si": 0.25, "share_of_its_oxygens_on_Hf": 0.12}, "Nd": {"effective_coordination_number": 5.72, "oxygen_bond_angstrom": 2.405, "share_of_its_oxygens_on_Si": 0.38, "share_of_its_oxygens_on_Hf": 0.62}}, "Si_O_Si_bridges": 42, "oxygens_on_one_Si": 12, "O_O_bonds": 0}, "structure_from_the_learned_potentials": {"cell_angstrom": [10.5, 10.5, 30.0], "elements": "Si O O O O Si Si O O O Si O Si O O Si Si O Si Si O O O O O O O Si O O Si O O O O O O O Si O Si Si O O Si O Si O O O O Si O O O O Si O O O Si O O Si O O Si O O Si Si Si O O O O Hf O O Hf Hf O O O O O Hf O O O O O Hf O O O Hf O O O O O O Hf O O Hf Hf Hf O O O O O Hf O O Hf Hf Hf O O Hf O O Hf O O O O Hf Hf O O Hf O Hf O Hf Hf O Hf Hf O O O Nd O O O Mo O Nd O O Mo Nd O O O Nd Nd O O O O Nd", "tags": "11111010010010001101010101001101001111001001101010010010000111100101101111211121121112111212112221221111212212122111111222222121212211222212222211111111111111111111111", "positions_angstrom": [[6.705, 2.065, 14.884], [8.68, 5.49, 18.873], [3.515, 8.67, 11.493], [10.262, 9.667, 12.21], [0.095, 4.62, 12.147], [1.683, 9.349, 6.036], [9.061, 7.187, 9.606], [3.358, 4.165, 8.632], [4.925, 0.256, 5.793], [8.947, 8.786, 10.061], [9.61, 0.079, 6.22], [5.833, 0.377, 8.26], [3.618, 2.464, 11.435], [0.012, 7.313, 8.912], [5.95, 8.423, 5.464], [5.747, 9.278, 8.53], [7.898, 1.916, 10.17], [4.577, 3.739, 11.583], [7.364, 8.308, 6.308], [5.779, 0.791, 12.195], [2.105, 6.207, 7.879], [1.292, 9.236, 14.288], [8.967, 1.576, 6.042], [7.961, 1.141, 15.291], [4.511, 8.769, 7.585], [5.566, 8.622, 9.961], [7.072, 8.589, 7.891], [4.584, 9.181, 5.99], [9.116, 0.916, 10.64], [1.738, 6.246, 15.63], [1.116, 0.447, 8.341], [4.2, 1.182, 12.223], [8.209, 4.13, 6.732], [3.106, 8.949, 5.313], [0.198, 7.108, 12.843], [3.819, 8.424, 14.147], [6.573, 1.033, 10.789], [5.736, 9.751, 12.741], [8.014, 2.541, 6.964], [8.266, 6.064, 8.633], [0.1, 8.601, 13.424], [0.682, 6.831, 7.507], [0.907, 7.991, 6.429], [8.74, 6.361, 15.89], [8.749, 8.009, 15.86], [1.533, 2.036, 8.326], [9.923, 10.012, 10.615], [8.243, 2.182, 8.536], [1.837, 5.199, 10.523], [2.145, 10.183, 7.348], [6.48, 2.259, 6.556], [4.569, 8.593, 12.781], [10.131, 0.107, 7.778], [10.202, 5.732, 6.851], [6.425, 1.858, 13.275], [7.892, 6.78, 6.139], [8.597, 5.654, 7.083], [3.987, 2.076, 7.366], [8.492, 9.428, 5.9], [8.911, 6.398, 11.014], [1.681, 4.468, 11.983], [3.888, 6.501, 9.727], [7.75, 3.332, 10.909], [5.31, 1.259, 6.997], [0.48, 10.253, 5.342], [3.529, 1.893, 9.928], [3.064, 2.584, 8.564], [0.863, 10.298, 9.847], [5.262, 7.17, 12.077], [2.675, 5.5, 9.199], [4.48, 7.639, 10.66], [9.697, 5.928, 12.34], [0.393, 5.38, 21.023], [1.861, 9.25, 19.815], [1.983, 9.223, 22.874], [3.001, 0.337, 15.847], [5.539, 8.713, 20.393], [10.238, 0.862, 16.846], [8.981, 9.223, 22.872], [1.765, 7.471, 20.702], [2.062, 0.745, 20.476], [3.733, 8.897, 24.686], [2.127, 6.194, 19.208], [8.891, 2.554, 19.033], [3.816, 7.578, 20.659], [1.978, 1.251, 22.672], [8.749, 6.644, 20.545], [1.458, 0.835, 18.549], [0.675, 2.466, 20.37], [5.482, 3.972, 22.872], [6.114, 2.191, 18.663], [8.983, 3.975, 22.875], [1.828, 4.094, 20.338], [5.665, 4.705, 18.672], [3.731, 1.204, 24.626], [0.231, 6.456, 24.637], [3.733, 10.336, 23.156], [7.174, 2.513, 20.926], [7.232, 6.455, 24.632], [1.983, 3.975, 22.871], [4.756, 5.666, 14.645], [7.096, 0.01, 21.071], [3.928, 10.41, 21.099], [5.463, 1.36, 20.454], [0.234, 3.645, 24.685], [3.529, 2.245, 19.982], [5.482, 7.751, 24.262], [0.231, 10.338, 23.157], [0.158, 2.421, 18.102], [7.23, 3.646, 24.687], [1.671, 3.81, 18.344], [0.231, 8.899, 24.685], [8.98, 1.252, 22.675], [9.688, 8.37, 17.117], [0.25, 9.593, 18.453], [3.625, 4.876, 20.93], [7.351, 7.946, 20.544], [8.814, 1.134, 20.596], [7.347, 3.922, 19.48], [8.981, 7.752, 24.263], [8.983, 6.503, 22.678], [3.733, 6.455, 24.634], [5.481, 2.5, 24.262], [5.479, 1.25, 22.676], [0.231, 1.205, 24.628], [8.969, 4.358, 15.093], [7.23, 8.896, 24.686], [2.868, 3.515, 15.452], [5.48, 6.498, 22.678], [8.943, 10.378, 18.998], [8.982, 2.5, 24.261], [1.981, 7.752, 24.266], [0.111, 0.076, 21.078], [7.395, 5.166, 21.056], [0.232, 5.09, 23.163], [5.483, 9.222, 22.87], [3.733, 5.089, 23.161], [7.232, 1.204, 24.633], [4.19, 5.998, 19.269], [7.232, 5.087, 23.16], [1.98, 6.503, 22.681], [1.982, 2.5, 24.258], [7.233, 10.338, 23.159], [3.732, 3.646, 24.686], [9.98, 3.043, 14.168], [1.635, 8.766, 17.036], [10.232, 0.941, 14.638], [5.564, 1.758, 15.962], [8.544, 5.517, 13.381], [5.513, 10.229, 19.095], [3.059, 5.201, 15.057], [9.956, 3.929, 16.797], [7.122, 0.212, 17.423], [7.259, 8.567, 16.142], [9.296, 8.666, 14.446], [2.844, 9.143, 15.755], [4.136, 2.909, 17.545], [2.113, 2.904, 11.918], [5.469, 7.437, 18.749], [7.095, 3.684, 14.919], [6.486, 4.558, 12.307], [0.231, 6.071, 17.66], [2.47, 5.154, 13.233], [4.254, 8.492, 16.584], [10.383, 7.717, 19.683], [3.864, 5.412, 17.095], [5.879, 6.668, 16.581]]}, "structure_after_r2SCAN": {"cell_angstrom": [10.5, 10.5, 30.0], "elements": "Si O O O O Si Si O O O Si O Si O O Si Si O Si Si O O O O O O O Si O O Si O O O O O O O Si O Si Si O O Si O Si O O O O Si O O O O Si O O O Si O O Si O O Si O O Si Si Si O O O O Hf O O Hf Hf O O O O O Hf O O O O O Hf O O O Hf O O O O O O Hf O O Hf Hf Hf O O O O O Hf O O Hf Hf Hf O O Hf O O Hf O O O O Hf Hf O O Hf O Hf O Hf Hf O Hf Hf O O O Nd O O O Mo O Nd O O Mo Nd O O O Nd Nd O O O O Nd", "tags": "11111010010010001101010101001101001111001001101010010010000111100101101111211121121112111212112221221111212212122111111222222121212211222212222211111111111111111111111", "positions_angstrom": [[6.892, 1.894, 14.738], [9.061, 5.275, 18.753], [3.582, 8.556, 11.626], [10.339, 9.622, 12.189], [0.105, 4.551, 12.074], [1.683, 9.349, 6.036], [9.064, 7.181, 9.608], [3.358, 4.165, 8.632], [4.925, 0.256, 5.793], [8.95, 8.781, 10.062], [9.61, 0.079, 6.22], [5.833, 0.377, 8.26], [3.646, 2.409, 11.412], [0.012, 7.313, 8.912], [5.95, 8.423, 5.464], [5.747, 9.278, 8.53], [7.928, 1.9, 10.175], [4.602, 3.667, 11.591], [7.364, 8.308, 6.308], [5.786, 0.742, 12.118], [2.105, 6.207, 7.879], [1.652, 9.085, 13.995], [8.967, 1.576, 6.042], [8.121, 0.851, 14.866], [4.511, 8.769, 7.585], [5.534, 8.636, 9.96], [7.072, 8.589, 7.891], [4.584, 9.181, 5.99], [9.154, 0.898, 10.642], [2.121, 6.097, 15.681], [1.116, 0.447, 8.341], [4.194, 1.069, 12.148], [8.209, 4.13, 6.732], [3.106, 8.949, 5.313], [0.252, 7.018, 12.758], [4.229, 8.276, 14.298], [6.607, 0.978, 10.734], [5.832, 9.717, 12.723], [8.014, 2.541, 6.964], [8.266, 6.064, 8.633], [0.303, 8.511, 13.331], [0.682, 6.831, 7.507], [0.907, 7.991, 6.429], [9.4, 6.214, 15.733], [9.169, 7.833, 15.89], [1.533, 2.036, 8.326], [9.947, 9.99, 10.607], [8.243, 2.182, 8.536], [1.848, 5.182, 10.515], [2.145, 10.183, 7.348], [6.48, 2.259, 6.556], [4.744, 8.488, 12.806], [10.131, 0.107, 7.778], [10.202, 5.732, 6.851], [6.367, 1.877, 13.167], [7.892, 6.78, 6.139], [8.597, 5.654, 7.083], [3.987, 2.076, 7.366], [8.492, 9.428, 5.9], [8.92, 6.38, 10.993], [1.695, 4.401, 11.951], [3.89, 6.502, 9.728], [7.786, 3.283, 10.958], [5.31, 1.259, 6.997], [0.48, 10.253, 5.342], [3.562, 1.863, 9.893], [3.064, 2.584, 8.564], [0.884, 10.274, 9.834], [5.417, 7.116, 12.032], [2.675, 5.5, 9.199], [4.526, 7.591, 10.684], [9.704, 5.853, 12.291], [0.784, 5.134, 20.851], [2.306, 9.028, 19.688], [2.373, 8.978, 22.702], [2.582, 0.681, 15.479], [5.934, 8.577, 20.129], [10.198, 0.927, 16.608], [9.372, 8.978, 22.7], [2.237, 7.228, 20.576], [2.464, 0.556, 20.272], [4.124, 8.652, 24.515], [2.513, 6.055, 18.99], [9.3, 2.375, 18.949], [4.265, 7.392, 20.491], [2.369, 1.006, 22.5], [9.109, 6.425, 20.41], [1.617, 0.586, 18.397], [1.13, 2.236, 20.292], [5.872, 3.727, 22.7], [6.603, 2.034, 18.449], [9.373, 3.73, 22.704], [2.22, 3.89, 20.164], [5.935, 4.429, 18.736], [4.122, 0.96, 24.455], [0.621, 6.212, 24.465], [4.124, 10.091, 22.984], [7.543, 2.299, 20.779], [7.623, 6.21, 24.46], [2.374, 3.73, 22.699], [5.028, 5.574, 14.417], [7.473, -0.224, 20.909], [4.362, 10.22, 20.899], [5.87, 1.163, 20.243], [0.625, 3.4, 24.514], [3.93, 2.014, 19.672], [5.872, 7.506, 24.09], [0.622, 10.093, 22.985], [0.477, 2.248, 17.902], [7.621, 3.401, 24.516], [2.025, 3.623, 18.155], [0.622, 8.654, 24.514], [9.37, 1.007, 22.504], [10.058, 8.126, 17.204], [0.517, 9.308, 18.605], [3.944, 4.739, 20.765], [7.674, 7.681, 20.292], [9.177, 0.936, 20.455], [7.721, 3.735, 19.338], [9.372, 7.507, 24.091], [9.374, 6.258, 22.506], [4.124, 6.21, 24.462], [5.872, 2.255, 24.09], [5.87, 1.006, 22.504], [0.622, 0.96, 24.457], [9.221, 4.242, 15.035], [7.621, 8.652, 24.515], [3.294, 3.414, 15.376], [5.87, 6.254, 22.507], [9.237, 10.192, 18.865], [9.372, 2.255, 24.09], [2.372, 7.508, 24.094], [0.471, -0.209, 20.842], [7.785, 4.94, 20.918], [0.623, 4.845, 22.991], [5.873, 8.977, 22.698], [4.123, 4.844, 22.989], [7.623, 0.959, 24.461], [4.584, 5.884, 19.014], [7.623, 4.842, 22.989], [2.371, 6.258, 22.51], [2.373, 2.255, 24.086], [7.624, 10.093, 22.987], [4.122, 3.401, 24.514], [10.272, 2.968, 14.096], [1.861, 8.876, 16.834], [10.441, 0.852, 14.441], [5.832, 1.57, 15.886], [8.571, 5.422, 13.34], [6.014, 10.112, 18.865], [3.356, 5.08, 14.911], [10.229, 3.803, 16.705], [7.645, 0.218, 17.221], [7.664, 8.386, 16.133], [9.698, 8.652, 14.538], [2.907, 9.483, 15.582], [4.611, 2.889, 17.438], [2.122, 2.834, 11.855], [5.703, 7.414, 18.383], [7.367, 3.478, 14.854], [6.52, 4.352, 12.503], [0.564, 5.818, 17.58], [2.526, 5.06, 13.183], [4.462, 9.392, 16.468], [10.781, 7.494, 19.693], [4.351, 5.412, 16.919], [5.606, 7.323, 16.126]]}, "notes_on_the_results": {"known_limit": "Where our DFT code holds a lanthanide's 4f shell in the core, it uses pslibrary's PAW files with an added f projector. That projector was set by agreement with VASP, so a repeat in VASP isn't wholly independent. "}, "run_times": ["melt and quench of 2 cells with the learned potential PET-MAD, 64 runs (167 atoms): 3,159 to 6,174 s each on 4 vCPUs (AMD EPYC).", "r²SCAN relaxation in our DFT code, 128 runs (167 atoms): 173 to 892 s each on 16 vCPUs (AMD EPYC, Intel Xeon).", "HSE06 single point in our DFT code, 4 runs (167 atoms): 528 to 905 s each on 16 vCPUs (AMD EPYC)."]}